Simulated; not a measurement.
{"formula": "ScPt5B", "space_group": "P4/mmm", "property": "optical response and colour of a metal", "method": {"name": "r²SCAN", "program": "dft", "known_error": "In our tests on 21 metals, its reflectance near 633 nm missed the measured one by 4 percentage points in the median, but by 19 to 28 in copper, TiN and AuAl₂, and in an earlier test by 38 in VN."}, "notes": ["The spectrum is that of independent particles, without local fields or spin–orbit coupling. The free electrons' damping isn't calculated, but taken as 0.1 eV. The transitions between bands are smeared by 0.1 eV, and their lifetimes, which would smooth peaks and dips, are left out.", "A reflectance is a flat surface's at normal incidence, and the colour is that of its mirror reflection in daylight. They and ε are means over polarisations. The film is free-standing and has that mean ε, and the sunlight is AM1.5G. The sphere is far smaller than the wavelength, and a value for a range is a mean over photon energy.", "The lowest plasmon is taken as the first energy at which ε₁ rises through zero with an ε₂ under 2, or under 5 if that zero is sharp. The strongest peak of energy loss can lie far higher. Over 8 eV ε₁ often grazes zero, so the plasmon can be many eV wide, and another zero could have counted. Its energy hasn't been tested against measurement."], "values": {"unscreened_plasma_energy_of_free_electrons_eV": 5.27, "least_unscreened_plasma_energy_over_polarisations_eV": 5.18, "polarisation_of_plasmon_and_onset": "none, as they are those of the mean ε", "lowest_plasmon_eV": 23.88, "interband_onset_eV": null, "reflectance_percent": {"450 nm": 54, "550 nm": 54, "633 nm": 51, "650 nm": 50}, "permittivity_at_633_nm": {"ε1": 13, "ε2": 23}, "interband_ε2": {"0.5 eV": 28, "0.75 eV": 27, "1 eV": 19, "1.25 eV": 17, "1.5 eV": 19, "2 eV": 24, "3 eV": 27, "5 eV": 11}, "colour_CIELAB": {"L*": 78, "a*": -1, "b*": -1, "C*": 2}, "sunlight_absorbed_by_an_opaque_piece_percent": 44, "daylight_through_a_10_nm_film_percent": 17, "width_of_hyperbolic_range_eV": 0.0, "absorption_of_a_small_sphere_in_water_um2_per_um3": {"400 to 700 nm": 9.0, "700 to 1350 nm": 5.9}, "mean_interband_ε2_from_800_to_2500_nm": 21}, "structure": {"cell": {"a": 3.853, "c": 6.853}, "sites": [["Sc", "1a", 0, 0, 0], ["Pt", "1c", 0.5, 0.5, 0], ["Pt", "4i", 0, 0.5, 0.3036], ["B", "1d", 0.5, 0.5, 0.5]], "relaxed_in": "r²SCAN", "starting_structure": "a calculated one from the Alexandria database"}, "ground_state": {"method": "r²SCAN", "program": "dft", "energy_above_hull_meV_per_atom": 45, "magnetic_order": "none"}, "notes_on_the_results": {"notes": ["The free electrons' plasma energy is 5.27 eV (5.3 across c and 5.2 along c). The mean ε₁ first rises through zero at 1.16 eV, but with an ε₂ of 18 that is too damped to count as a plasmon. The lowest zero that is sharp, or has little loss, is the plasmon at 23.88 eV.", "Up to 8 eV, the mean ε₂ of the transitions between bands has a local peak of 27 at 3.0 eV. It is already over 1 at 0.3 eV, the lowest energy that is looked at, so no onset is given. A clear window, in which it stays under 1 just above the plasmon, is looked for only where the plasmon lies under 5 eV.", "At 633 nm, depending on the polarisation, it reflects 50% across c and 54% along c, a contrast of 4 points.", "The absorption of a small sphere of it in water has no strong, clear peak between 0.5 and 5 eV, but rises to 49 μm² per μm³ by 5 eV. The sphere's plasmon needs ε₁ near −3.5 and a small ε₂.", "From 4.60 eV to 5.01 eV, ε₁ is negative for one polarisation and positive for another, and that is the widest of several such stretches. But to count as hyperbolic it has to be larger in size than ε₂ in both, and no such range is 0.05 eV wide. Within that stretch it comes nearest at 4.80 eV, where ε is −2.8 + 11i across c and 1.3 + 10i along c."]}, "run_times": {"this_property": ["r²SCAN single point with independent-particle optics (7 atoms, 576 k-points, 115 bands, k·p interpolation between the k-points): 71 s on 4 vCPUs (AMD EPYC)."]}}